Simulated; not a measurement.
{"pair": "He–Hg", "atomic_numbers": [2, 80], "series": ["Short-range repulsion between He and another atom", "Short-range repulsion between Hg and another atom"], "about": "The energy of two neutral atoms as they're pushed together, over that of the separate atoms in the same method. It sets how an ion scatters and slows in plasma etching, sputtering and implantation. Each value is that of the lowest electronic state found with the nuclei at rest. A real collision can be too fast to stay in that state, and can eject electrons, and in a solid the neighbours change the last few eV.", "method": "All-electron calculations in PySCF, spin-unrestricted, with scalar relativity (spin-free X2C), Gaussian nuclei, density fitting and no spin–orbit coupling. The basis is Dyall's uncontracted all-electron triple-zeta one, to which we added even-tempered diffuse functions, and d and f functions in its gaps. It has no counterpoise correction. Of the functionals, r²SCAN is the main one, and only ωB97M-V has a term for dispersion.", "search": "At each distance r²SCAN searched the spins and the numbers of filled σ, π, δ and φ orbitals, in the like double-zeta basis, with real orbitals and the symmetry C2v. It moved one electron at a time, tried the neighbouring distances' configurations and orbitals, and tried opposite spins on the two atoms. The other methods ranked up to twelve of its configurations within 2 eV of its lowest, in that basis. Its own lowest few and each of theirs were then run in the triple-zeta basis, where each method gives its lowest. They all start from r²SCAN's orbitals, so they can miss a state that it puts higher or lacks, as where Hartree–Fock would part the two spins further, or slide into another of the same symmetry. No solution's stability was tested, so one may be a saddle point, and too high. For each free atom, up to eight within 2 eV were run in every method. A d-block atom was also run from every high-spin filling of its s and d orbitals, and of their hybrids. Under about 100 eV, Hartree–Fock then made a like search of its own for the pair, and gives the lower of its two results. MP2 and CCSD(T) weren't run on that search's states.", "correlated_methods": "CCSD(T) is unrestricted MP2 in the triple-zeta basis, plus the difference between CCSD(T) and MP2 in the double-zeta one, without its highest empty orbitals. For the pair it's the lowest over the configurations that are lowest in r²SCAN, ωB97M-V or MP2. A run with an amplitude over 0.6 has broken down, and isn't counted, for the pair or for an atom. CCSD(T) also needs the same Hartree–Fock determinant in both bases. So under 100 eV it isn't given where a jump in the difference between their MP2 correlation energies suggests otherwise, as at about 0.2% of points. MP2 and CCSD(T) correlate the outer 36 of the 82 electrons, and are given only at distances where a gap still lies between those and the rest. In MP2 tests of four heavy pairs that freeze shallow shells, that raised the repulsion by up to 4% at 20 to 110 eV, and by up to 16% at a few eV.", "formulas": "ZBL, Kr–C and Molière aren't calculations of this pair. They're the general screened Coulomb formulas that simulators of sputtering and implantation use, with the last two on Firsov's screening length, as in SDTrimSP's manual (Mutzke et al., report IPP 2019-02).", "numerical_checks": "A sample of 89 pairs was searched again, about twice as widely. Atoms with open d shells are the hardest to search, and there is one such atom in 39 of those pairs, and two in 14. Of the sample's 1845 distances, the second search was over 0.05 eV lower at 5 (at worst by 0.08 eV, for Mg–La at 2.2 Å, or 4% of its energy of 2.11 eV), and the first at 4 (at worst by 0.12 eV, for Br–Zr at 2 Å, or 7.1% of its energy of -1.67 eV). At 24 test geometries of 12 pairs, a much finer grid, exact integrals on the same density, and dropping fewer nearly dependent functions each moved r²SCAN's repulsion by at most 0.004 eV, and at most 0.7%.", "lab_check": "This sort of pair hasn't been checked against measurements, which we have only for pairs of noble gases. Pairs of noble gases missed our check against 26 curves of 14 pairs, which were fitted to the scattering of fast beams between 1954 and 1974, and mostly come from one review (Leonas, Sov. Phys. Usp. 15, 266 (1973)). At the middles of those curves, from 0.4 to 78 eV, r²SCAN's closest approach is off by a mean 5.4% (the mark was 5%, the signed mean is +3.7% and the worst 13%), CCSD(T)'s by 5.4% and the ZBL formula's by 9.7%. In its changes between pairs, of a mean 0.61 Å, r²SCAN is off by 21% (the mark was a third), with the right sign in 219 of the 222 over 0.1 Å.", "free_atoms_in_r²SCAN": {"He": {"spin": 0, "highest_filled_level_eV": -16.54}, "Hg": {"spin": 0, "highest_filled_level_eV": -7.01}}, "energies_eV": [{"distance_Å": 0.1, "r²SCAN": 9736.5, "LDA": 9735.1, "PBE0": 9735.3, "ωB97M-V": 9735.5, "Hartree–Fock": 9734.0, "MP2": 9734.4, "CCSD(T)": 9734.5, "ZBL": 10796.9, "Kr–C": 10144.8, "Molière": 9705.4}, {"distance_Å": 0.125, "r²SCAN": 6631.0, "LDA": 6629.4, "PBE0": 6629.8, "ωB97M-V": 6630.1, "Hartree–Fock": 6628.5, "MP2": 6628.9, "CCSD(T)": 6628.9, "ZBL": 7445.0, "Kr–C": 6912.5, "Molière": 6625.0}, {"distance_Å": 0.15, "r²SCAN": 4715.9, "LDA": 4714.9, "PBE0": 4715.0, "ωB97M-V": 4715.2, "Hartree–Fock": 4713.4, "MP2": 4713.7, "CCSD(T)": 4713.8, "ZBL": 5390.5, "Kr–C": 4961.8, "Molière": 4767.0}, {"distance_Å": 0.2, "r²SCAN": 2616.6, "LDA": 2616.4, "PBE0": 2616.2, "ωB97M-V": 2616.3, "Hartree–Fock": 2614.3, "MP2": 2614.3, "CCSD(T)": 2614.4, "ZBL": 3105.9, "Kr–C": 2830.4, "Molière": 2749.3}, {"distance_Å": 0.25, "r²SCAN": 1610.3, "LDA": 1609.8, "PBE0": 1610.1, "ωB97M-V": 1610.2, "Hartree–Fock": 1608.7, "MP2": 1608.3, "CCSD(T)": 1608.5, "ZBL": 1943.1, "Kr–C": 1762.2, "Molière": 1749.2}, {"distance_Å": 0.3, "r²SCAN": 1066.1, "LDA": 1065.2, "PBE0": 1065.9, "ωB97M-V": 1066.1, "Hartree–Fock": 1065.4, "MP2": 1064.5, "CCSD(T)": 1064.8, "ZBL": 1284.7, "Kr–C": 1161.0, "Molière": 1188.5}, {"distance_Å": 0.35, "r²SCAN": 736.1, "LDA": 735.0, "PBE0": 736.0, "ωB97M-V": 736.1, "Hartree–Fock": 735.9, "MP2": 734.8, "CCSD(T)": 735.1, "ZBL": 884.8, "Kr–C": 796.2, "Molière": 845.4}, {"distance_Å": 0.4, "r²SCAN": 521.0, "LDA": 519.8, "PBE0": 520.9, "ωB97M-V": 520.9, "Hartree–Fock": 521.0, "MP2": 519.8, "CCSD(T)": 520.0, "ZBL": 629.0, "Kr–C": 562.9, "Molière": 621.2}, {"distance_Å": 0.45, "r²SCAN": 376.1, "LDA": 375.0, "PBE0": 376.0, "ωB97M-V": 375.9, "Hartree–Fock": 376.0, "MP2": 375.0, "CCSD(T)": 375.1, "ZBL": 458.9, "Kr–C": 407.8, "Molière": 467.5}, {"distance_Å": 0.5, "r²SCAN": 276.6, "LDA": 275.5, "PBE0": 276.4, "ωB97M-V": 276.4, "Hartree–Fock": 276.5, "MP2": 275.6, "CCSD(T)": 275.7, "ZBL": 342.0, "Kr–C": 301.4, "Molière": 358.0}, {"distance_Å": 0.6, "r²SCAN": 157.6, "LDA": 156.5, "PBE0": 157.5, "ωB97M-V": 157.5, "Hartree–Fock": 157.6, "MP2": 157.0, "CCSD(T)": 157.0, "ZBL": 199.7, "Kr–C": 172.8, "Molière": 217.9}, {"distance_Å": 0.7, "r²SCAN": 95.24, "LDA": 94.0, "PBE0": 95.09, "ωB97M-V": 95.12, "Hartree–Fock": 95.52, "MP2": 94.85, "CCSD(T)": 94.91, "ZBL": 122.8, "Kr–C": 104.3, "Molière": 137.3}, {"distance_Å": 0.8, "r²SCAN": 59.96, "LDA": 58.7, "PBE0": 59.85, "ωB97M-V": 59.92, "Hartree–Fock": 60.57, "MP2": 59.75, "CCSD(T)": 59.85, "ZBL": 78.49, "Kr–C": 65.42, "Molière": 88.46}, {"distance_Å": 0.9, "r²SCAN": 38.83, "LDA": 37.61, "PBE0": 38.74, "ωB97M-V": 38.81, "Hartree–Fock": 39.68, "MP2": 38.7, "CCSD(T)": 38.82, "ZBL": 51.66, "Kr–C": 42.27, "Molière": 57.96}, {"distance_Å": 1.0, "r²SCAN": 25.66, "LDA": 24.57, "PBE0": 25.6, "ωB97M-V": 25.65, "Hartree–Fock": 26.45, "MP2": 25.58, "CCSD(T)": 25.69, "ZBL": 34.82, "Kr–C": 27.95, "Molière": 38.47}, {"distance_Å": 1.1, "r²SCAN": 17.26, "LDA": 16.32, "PBE0": 17.22, "ωB97M-V": 17.26, "Hartree–Fock": 17.93, "MP2": 17.24, "CCSD(T)": 17.32, "ZBL": 23.94, "Kr–C": 18.81, "Molière": 25.8}, {"distance_Å": 1.2, "r²SCAN": 11.82, "LDA": 11.02, "PBE0": 11.8, "ωB97M-V": 11.83, "Hartree–Fock": 12.38, "MP2": 11.86, "CCSD(T)": 11.9, "ZBL": 16.74, "Kr–C": 12.83, "Molière": 17.44}, {"distance_Å": 1.3, "r²SCAN": 8.241, "LDA": 7.565, "PBE0": 8.242, "ωB97M-V": 8.266, "Hartree–Fock": 8.717, "MP2": 8.318, "CCSD(T)": 8.339, "ZBL": 11.88, "Kr–C": 8.851, "Molière": 11.88}, {"distance_Å": 1.4, "r²SCAN": 5.843, "LDA": 5.27, "PBE0": 5.857, "ωB97M-V": 5.878, "Hartree–Fock": 6.259, "MP2": 5.943, "CCSD(T)": 5.949, "ZBL": 8.553, "Kr–C": 6.159, "Molière": 8.135}, {"distance_Å": 1.5, "r²SCAN": 4.202, "LDA": 3.715, "PBE0": 4.225, "ωB97M-V": 4.243, "Hartree–Fock": 4.574, "MP2": 4.309, "CCSD(T)": 4.309, "ZBL": 6.234, "Kr–C": 4.316, "Molière": 5.601}, {"distance_Å": 1.6, "r²SCAN": 3.056, "LDA": 2.64, "PBE0": 3.084, "ωB97M-V": 3.098, "Hartree–Fock": 3.393, "MP2": 3.157, "CCSD(T)": 3.156, "ZBL": 4.598, "Kr–C": 3.043, "Molière": 3.873}, {"distance_Å": 1.8, "r²SCAN": 1.651, "LDA": 1.345, "PBE0": 1.679, "ωB97M-V": 1.687, "Hartree–Fock": 1.926, "MP2": 1.722, "CCSD(T)": 1.728, "ZBL": 2.581, "Kr–C": 1.533, "Molière": 1.873}, {"distance_Å": 2.0, "r²SCAN": 0.903, "LDA": 0.677, "PBE0": 0.925, "ωB97M-V": 0.927, "Hartree–Fock": 1.119, "MP2": 0.942, "CCSD(T)": 0.953, "ZBL": 1.505, "Kr–C": 0.784, "Molière": 0.917}, {"distance_Å": 2.2, "r²SCAN": 0.494, "LDA": 0.327, "PBE0": 0.508, "ωB97M-V": 0.506, "Hartree–Fock": 0.656, "MP2": 0.508, "CCSD(T)": 0.521, "ZBL": 0.905, "Kr–C": 0.405, "Molière": 0.454}, {"distance_Å": 2.4, "r²SCAN": 0.268, "LDA": 0.145, "PBE0": 0.275, "ωB97M-V": 0.272, "Hartree–Fock": 0.385, "MP2": 0.266, "CCSD(T)": 0.279, "ZBL": 0.559, "Kr–C": 0.211, "Molière": 0.226}, {"distance_Å": 2.6, "r²SCAN": 0.144, "LDA": 0.054, "PBE0": 0.146, "ωB97M-V": 0.142, "Hartree–Fock": 0.225, "MP2": 0.134, "CCSD(T)": 0.144, "ZBL": 0.353, "Kr–C": 0.111, "Molière": 0.114}, {"distance_Å": 2.8, "r²SCAN": 0.077, "LDA": 0.01, "PBE0": 0.074, "ωB97M-V": 0.071, "Hartree–Fock": 0.131, "MP2": 0.062, "CCSD(T)": 0.07, "ZBL": 0.226, "Kr–C": 0.059, "Molière": 0.057}, {"distance_Å": 3.0, "r²SCAN": 0.04, "LDA": -0.009, "PBE0": 0.035, "ωB97M-V": 0.034, "Hartree–Fock": 0.076, "MP2": 0.025, "CCSD(T)": 0.031, "ZBL": 0.147, "Kr–C": 0.031, "Molière": 0.029}], "closest_approach": {"about": "The turning point of a head-on collision with that energy in the centre-of-mass frame, by interpolating each method's energies.", "values": [{"energy_eV": 1, "distance_Å": {"r²SCAN": 1.966, "LDA": 1.887, "PBE0": 1.974, "ωB97M-V": 1.975, "Hartree–Fock": 2.042, "MP2": 1.98, "CCSD(T)": 1.984, "ZBL": 2.16, "Kr–C": 1.927, "Molière": 1.976}, "formulas'_errors_in_%_of_r²SCAN's_distance": {"ZBL": 9.9, "Kr–C": -2.0, "Molière": 0.5}, "of_the_methods_but_Hartree–Fock": {"spread_in_%_of_r²SCAN's_distance": 4.9, "against_ZBL": "all stop the atoms closer together"}}, {"energy_eV": 3, "distance_Å": {"r²SCAN": 1.606, "LDA": 1.563, "PBE0": 1.609, "ωB97M-V": 1.61, "Hartree–Fock": 1.642, "MP2": 1.617, "CCSD(T)": 1.616, "ZBL": 1.747, "Kr–C": 1.604, "Molière": 1.67}, "formulas'_errors_in_%_of_r²SCAN's_distance": {"ZBL": 8.8, "Kr–C": -0.1, "Molière": 4.0}, "of_the_methods_but_Hartree–Fock": {"spread_in_%_of_r²SCAN's_distance": 3.4, "against_ZBL": "all stop the atoms closer together"}}, {"energy_eV": 10, "distance_Å": {"r²SCAN": 1.246, "LDA": 1.225, "PBE0": 1.246, "ωB97M-V": 1.246, "Hartree–Fock": 1.26, "MP2": 1.247, "CCSD(T)": 1.248, "ZBL": 1.352, "Kr–C": 1.267, "Molière": 1.345}, "formulas'_errors_in_%_of_r²SCAN's_distance": {"ZBL": 8.5, "Kr–C": 1.7, "Molière": 8.0}, "of_the_methods_but_Hartree–Fock": {"spread_in_%_of_r²SCAN's_distance": 1.8, "against_ZBL": "all stop the atoms closer together"}}, {"energy_eV": 30, "distance_Å": {"r²SCAN": 0.962, "LDA": 0.953, "PBE0": 0.961, "ωB97M-V": 0.962, "Hartree–Fock": 0.968, "MP2": 0.961, "CCSD(T)": 0.962, "ZBL": 1.039, "Kr–C": 0.983, "Molière": 1.062}, "formulas'_errors_in_%_of_r²SCAN's_distance": {"ZBL": 8.1, "Kr–C": 2.2, "Molière": 10.4}, "of_the_methods_but_Hartree–Fock": {"spread_in_%_of_r²SCAN's_distance": 1.0, "against_ZBL": "all stop the atoms closer together"}}, {"energy_eV": 100, "distance_Å": {"r²SCAN": 0.69, "LDA": 0.687, "PBE0": 0.69, "ωB97M-V": 0.69, "Hartree–Fock": 0.69, "MP2": 0.689, "CCSD(T)": 0.689, "ZBL": 0.745, "Kr–C": 0.709, "Molière": 0.772}, "formulas'_errors_in_%_of_r²SCAN's_distance": {"ZBL": 8.0, "Kr–C": 2.7, "Molière": 11.8}, "of_the_methods_but_Hartree–Fock": {"spread_in_%_of_r²SCAN's_distance": 0.4, "against_ZBL": "all stop the atoms closer together"}}, {"energy_eV": 300, "distance_Å": {"r²SCAN": 0.4865, "LDA": 0.4859, "PBE0": 0.4864, "ωB97M-V": 0.4864, "Hartree–Fock": 0.4865, "MP2": 0.486, "CCSD(T)": 0.486, "ZBL": 0.523, "Kr–C": 0.501, "Molière": 0.535}, "formulas'_errors_in_%_of_r²SCAN's_distance": {"ZBL": 7.6, "Kr–C": 2.9, "Molière": 9.9}, "of_the_methods_but_Hartree–Fock": {"spread_in_%_of_r²SCAN's_distance": 0.1, "against_ZBL": "all stop the atoms closer together"}}, {"energy_eV": 1000, "distance_Å": {"r²SCAN": 0.3083, "LDA": 0.3082, "PBE0": 0.3083, "ωB97M-V": 0.3083, "Hartree–Fock": 0.3082, "MP2": 0.3081, "CCSD(T)": 0.3081, "ZBL": 0.3331, "Kr–C": 0.3192, "Molière": 0.3246}, "formulas'_errors_in_%_of_r²SCAN's_distance": {"ZBL": 8.0, "Kr–C": 3.5, "Molière": 5.3}, "of_the_methods_but_Hartree–Fock": {"spread_in_%_of_r²SCAN's_distance": 0.1, "against_ZBL": "all stop the atoms closer together"}}, {"energy_eV": 3000, "distance_Å": {"r²SCAN": 0.1874, "LDA": 0.1874, "PBE0": 0.1874, "ωB97M-V": 0.1874, "Hartree–Fock": 0.1873, "MP2": 0.1873, "CCSD(T)": 0.1873, "ZBL": 0.2035, "Kr–C": 0.1944, "Molière": 0.1913}, "formulas'_errors_in_%_of_r²SCAN's_distance": {"ZBL": 8.6, "Kr–C": 3.7, "Molière": 2.1}, "of_the_methods_but_Hartree–Fock": {"spread_in_%_of_r²SCAN's_distance": 0.0, "against_ZBL": "all stop the atoms closer together"}}]}, "momentum_transfer_cross_section": {"about": "The classical scattering integral of 1 − cos θ over the impact area, at that energy in the centre-of-mass frame, by our own quadrature. A calculated curve counts only where it's positive, so the pair's attraction is left out. The nuclear stopping is the energy that the moving atom loses to one at rest, integrated over the impact area, and so is that area times half its loss in a head-on collision. It's for the elements' mean masses, and leaves out electronic stopping.", "values": [{"energy_eV": 100, "area_Å²": {"r²SCAN": 1.86, "LDA": 1.84, "PBE0": 1.86, "ωB97M-V": 1.86, "Hartree–Fock": 1.87, "MP2": 1.86, "CCSD(T)": 1.86, "ZBL": 2.17, "Kr–C": 1.96, "Molière": 2.32}, "formulas'_errors_in_%_of_r²SCAN's_area": {"ZBL": 16.5, "Kr–C": 5.1, "Molière": 24.6}, "nuclear_stopping": {"He on Hg": {"energy_in_the_laboratory_eV": 102, "eV_Å²": {"r²SCAN": 7.28, "ZBL": 8.48}}, "Hg on He": {"energy_in_the_laboratory_eV": 5112, "eV_Å²": {"r²SCAN": 365.0, "ZBL": 425.0}}}}, {"energy_eV": 300, "area_Å²": {"r²SCAN": 0.961, "LDA": 0.957, "PBE0": 0.96, "ωB97M-V": 0.96, "Hartree–Fock": 0.96, "MP2": 0.958, "CCSD(T)": 0.958, "ZBL": 1.12, "Kr–C": 1.02, "Molière": 1.19}, "formulas'_errors_in_%_of_r²SCAN's_area": {"ZBL": 16.2, "Kr–C": 6.0, "Molière": 23.9}, "nuclear_stopping": {"He on Hg": {"energy_in_the_laboratory_eV": 306, "eV_Å²": {"r²SCAN": 11.3, "ZBL": 13.1}}, "Hg on He": {"energy_in_the_laboratory_eV": 15335, "eV_Å²": {"r²SCAN": 565.0, "ZBL": 657.0}}}}, {"energy_eV": 1000, "area_Å²": {"r²SCAN": 0.416, "LDA": 0.415, "PBE0": 0.416, "ωB97M-V": 0.416, "Hartree–Fock": 0.415, "MP2": 0.415, "CCSD(T)": 0.415, "ZBL": 0.481, "Kr–C": 0.442, "Molière": 0.48}, "formulas'_errors_in_%_of_r²SCAN's_area": {"ZBL": 15.7, "Kr–C": 6.3, "Molière": 15.4}, "nuclear_stopping": {"He on Hg": {"energy_in_the_laboratory_eV": 1020, "eV_Å²": {"r²SCAN": 16.3, "ZBL": 18.8}}, "Hg on He": {"energy_in_the_laboratory_eV": 51115, "eV_Å²": {"r²SCAN": 815.0, "ZBL": 943.0}}}}, {"energy_eV": 3000, "area_Å²": {"r²SCAN": 0.166, "LDA": 0.166, "PBE0": 0.166, "ωB97M-V": 0.166, "Hartree–Fock": 0.165, "MP2": 0.165, "CCSD(T)": 0.165, "ZBL": 0.195, "Kr–C": 0.179, "Molière": 0.179}, "formulas'_errors_in_%_of_r²SCAN's_area": {"ZBL": 17.8, "Kr–C": 7.9, "Molière": 8.2}, "nuclear_stopping": {"He on Hg": {"energy_in_the_laboratory_eV": 3060, "eV_Å²": {"r²SCAN": 19.4, "ZBL": 22.9}}, "Hg on He": {"energy_in_the_laboratory_eV": 153346, "eV_Å²": {"r²SCAN": 974.0, "ZBL": 1150.0}}}}]}, "electronic_states": {"about": "In r²SCAN. The screening is the energy as a share of the bare nuclei's repulsion. The spin is the excess of electrons with one spin over those with the other, or 2S. Where S² is well over S(S + 1), the determinant mixes several spin states, and its spin needn't be the true ground state's. Other methods' spins are given where their lowest configuration's differs. A dipole is positive if the second atom's end is. The next configuration's energy is over the lowest's, and is given only where one that was run lies within 1 eV. It has to differ in its numbers of σ, π, δ or φ electrons, or of doubly filled orbitals.", "values": [{"distance_Å": 0.1, "screening": 0.423, "electrons": "29 σ, 33 π, 16 δ, 4 φ", "spin": 2, "S²": 2.0, "highest_filled_level_eV": -4.07, "dipole_D": -0.09, "next_configuration_eV": 0.28, "starts_tried": 10}, {"distance_Å": 0.125, "screening": 0.36, "electrons": "29 σ, 33 π, 16 δ, 4 φ", "spin": 2, "S²": 2.0, "highest_filled_level_eV": -4.04, "dipole_D": -0.07, "next_configuration_eV": 0.35, "starts_tried": 11}, {"distance_Å": 0.15, "screening": 0.307, "electrons": "29 σ, 33 π, 16 δ, 4 φ", "spin": 2, "S²": 2.0, "highest_filled_level_eV": -4.01, "dipole_D": -0.07, "next_configuration_eV": 0.43, "starts_tried": 11}, {"distance_Å": 0.2, "screening": 0.227, "electrons": "29 σ, 33 π, 16 δ, 4 φ", "spin": 2, "S²": 2.0, "highest_filled_level_eV": -3.98, "dipole_D": -0.11, "next_configuration_eV": 0.51, "starts_tried": 11}, {"distance_Å": 0.25, "screening": 0.175, "electrons": "29 σ, 33 π, 16 δ, 4 φ", "spin": 2, "S²": 2.0, "highest_filled_level_eV": -3.95, "dipole_D": -0.17, "next_configuration_eV": 0.58, "starts_tried": 11}, {"distance_Å": 0.3, "screening": 0.139, "electrons": "29 σ, 33 π, 16 δ, 4 φ", "spin": 2, "S²": 2.0, "highest_filled_level_eV": -3.88, "dipole_D": -0.23, "next_configuration_eV": 0.42, "starts_tried": 11}, {"distance_Å": 0.35, "screening": 0.112, "electrons": "29 σ, 33 π, 16 δ, 4 φ", "spin": 2, "S²": 2.0, "highest_filled_level_eV": -3.8, "dipole_D": -0.25, "spin_in_other_methods": {"LDA": 0, "ωB97M-V": 0, "CCSD(T)": 0}, "next_configuration_eV": 0.21, "starts_tried": 11}, {"distance_Å": 0.4, "screening": 0.0905, "electrons": "29 σ, 33 π, 16 δ, 4 φ", "spin": 2, "S²": 2.0, "highest_filled_level_eV": -3.75, "dipole_D": -0.22, "spin_in_other_methods": {"LDA": 0, "PBE0": 0, "ωB97M-V": 0, "MP2": 0, "CCSD(T)": 0}, "next_configuration_eV": 0.06, "starts_tried": 11}, {"distance_Å": 0.45, "screening": 0.0735, "electrons": "30 σ, 32 π, 16 δ, 4 φ", "spin": 0, "S²": 0.0, "highest_filled_level_eV": -3.71, "dipole_D": -1.32, "spin_in_other_methods": {"Hartree–Fock": 2}, "next_configuration_eV": 0.02, "starts_tried": 10}, {"distance_Å": 0.5, "screening": 0.06, "electrons": "30 σ, 32 π, 16 δ, 4 φ", "spin": 0, "S²": 0.0, "highest_filled_level_eV": -3.73, "dipole_D": -1.29, "spin_in_other_methods": {"Hartree–Fock": 2}, "next_configuration_eV": 0.05, "starts_tried": 10}, {"distance_Å": 0.6, "screening": 0.0411, "electrons": "30 σ, 32 π, 16 δ, 4 φ", "spin": 0, "S²": 0.0, "highest_filled_level_eV": -3.75, "dipole_D": -1.46, "spin_in_other_methods": {"Hartree–Fock": 2}, "next_configuration_eV": 0.09, "starts_tried": 10}, {"distance_Å": 0.7, "screening": 0.0289, "electrons": "30 σ, 32 π, 16 δ, 4 φ", "spin": 0, "S²": 0.0, "highest_filled_level_eV": -3.76, "dipole_D": -1.97, "spin_in_other_methods": {"Hartree–Fock": 2}, "next_configuration_eV": 0.19, "starts_tried": 11}, {"distance_Å": 0.8, "screening": 0.0208, "electrons": "30 σ, 32 π, 16 δ, 4 φ", "spin": 0, "S²": 0.0, "highest_filled_level_eV": -3.77, "dipole_D": -2.74, "spin_in_other_methods": {"Hartree–Fock": 2}, "next_configuration_eV": 0.4, "starts_tried": 7}, {"distance_Å": 0.9, "screening": 0.0152, "electrons": "30 σ, 32 π, 16 δ, 4 φ", "spin": 0, "S²": 0.0, "highest_filled_level_eV": -3.78, "dipole_D": -3.52, "next_configuration_eV": 0.71, "starts_tried": 7}, {"distance_Å": 1.0, "screening": 0.0111, "electrons": "30 σ, 32 π, 16 δ, 4 φ", "spin": 0, "S²": 0.0, "highest_filled_level_eV": -3.88, "dipole_D": -4.03, "starts_tried": 7}, {"distance_Å": 1.1, "screening": 0.00824, "electrons": "30 σ, 32 π, 16 δ, 4 φ", "spin": 0, "S²": 0.0, "highest_filled_level_eV": -4.09, "dipole_D": -4.15, "starts_tried": 7}, {"distance_Å": 1.2, "screening": 0.00616, "electrons": "30 σ, 32 π, 16 δ, 4 φ", "spin": 0, "S²": 0.0, "highest_filled_level_eV": -4.39, "dipole_D": -3.95, "starts_tried": 7}, {"distance_Å": 1.3, "screening": 0.00465, "electrons": "30 σ, 32 π, 16 δ, 4 φ", "spin": 0, "S²": 0.0, "highest_filled_level_eV": -4.73, "dipole_D": -3.61, "starts_tried": 7}, {"distance_Å": 1.4, "screening": 0.00355, "electrons": "30 σ, 32 π, 16 δ, 4 φ", "spin": 0, "S²": 0.0, "highest_filled_level_eV": -5.08, "dipole_D": -3.23, "starts_tried": 5}, {"distance_Å": 1.5, "screening": 0.00274, "electrons": "30 σ, 32 π, 16 δ, 4 φ", "spin": 0, "S²": 0.0, "highest_filled_level_eV": -5.4, "dipole_D": -2.84, "starts_tried": 5}, {"distance_Å": 1.6, "screening": 0.00212, "electrons": "30 σ, 32 π, 16 δ, 4 φ", "spin": 0, "S²": 0.0, "highest_filled_level_eV": -5.68, "dipole_D": -2.47, "starts_tried": 5}, {"distance_Å": 1.8, "screening": 0.00129, "electrons": "30 σ, 32 π, 16 δ, 4 φ", "spin": 0, "S²": 0.0, "highest_filled_level_eV": -6.13, "dipole_D": -1.81, "starts_tried": 5}, {"distance_Å": 2.0, "screening": 0.000784, "electrons": "30 σ, 32 π, 16 δ, 4 φ", "spin": 0, "S²": 0.0, "highest_filled_level_eV": -6.43, "dipole_D": -1.28, "starts_tried": 5}, {"distance_Å": 2.2, "screening": 0.000472, "electrons": "30 σ, 32 π, 16 δ, 4 φ", "spin": 0, "S²": 0.0, "highest_filled_level_eV": -6.64, "dipole_D": -0.89, "starts_tried": 5}, {"distance_Å": 2.4, "screening": 0.00028, "electrons": "30 σ, 32 π, 16 δ, 4 φ", "spin": 0, "S²": 0.0, "highest_filled_level_eV": -6.77, "dipole_D": -0.6, "starts_tried": 5}, {"distance_Å": 2.6, "screening": 0.000163, "electrons": "30 σ, 32 π, 16 δ, 4 φ", "spin": 0, "S²": 0.0, "highest_filled_level_eV": -6.86, "dipole_D": -0.39, "starts_tried": 5}, {"distance_Å": 2.8, "screening": 9.31e-05, "electrons": "30 σ, 32 π, 16 δ, 4 φ", "spin": 0, "S²": 0.0, "highest_filled_level_eV": -6.92, "dipole_D": -0.25, "starts_tried": 5}, {"distance_Å": 3.0, "screening": 5.2e-05, "electrons": "30 σ, 32 π, 16 δ, 4 φ", "spin": 0, "S²": 0.0, "highest_filled_level_eV": -6.96, "dipole_D": -0.16, "starts_tried": 5}]}, "convergence_with_the_basis": [{"distance_Å": 0.2, "r²SCAN_eV": {"double_zeta": 2621.7, "triple_zeta": 2616.6, "quadruple_zeta": 2615.8}, "triple_over_quadruple_in_%": 0.0}, {"distance_Å": 0.5, "r²SCAN_eV": {"double_zeta": 279.3, "triple_zeta": 276.6, "quadruple_zeta": 275.7}, "triple_over_quadruple_in_%": 0.3}, {"distance_Å": 1.0, "r²SCAN_eV": {"double_zeta": 26.05, "triple_zeta": 25.66, "quadruple_zeta": 25.6}, "triple_over_quadruple_in_%": 0.2}, {"distance_Å": 1.6, "r²SCAN_eV": {"double_zeta": 3.097, "triple_zeta": 3.056, "quadruple_zeta": 3.052}, "triple_over_quadruple_in_%": 0.1}], "against_VASP": {"about": "How close VASP's PAW files can come. These are other runs than those above: r²SCAN without spin and with Fermi smearing of 0.3 eV, for the pair and its atoms, so that both codes treat spin and occupations alike. The values are free energies. VASP had its PBE-made files, a cubic box of 11 Å and the stated cutoff. Its error is against PySCF with all electrons, and includes those of its frozen cores, its overlapping spheres, its cutoff and its box, and that of PySCF's basis. The box's reached 3.5% in tests with Cs, at 3 eV. VASP's error is given as a percentage only where the all-electron repulsion is over 3 eV. A null is a run that didn't converge or finish, as VASP's may not where its spheres overlap far.", "values": [{"distance_Å": 0.6, "all_electrons_eV": 157.4, "VASP_eV": {"He and Hg at 400 eV": 158.4, "He_GW and Hg_sv_GW at 900 eV": 186.8}, "error_in_%": {"He and Hg at 400 eV": 0.6, "He_GW and Hg_sv_GW at 900 eV": 18.7}}, {"distance_Å": 0.7, "all_electrons_eV": 95.04, "VASP_eV": {"He and Hg at 400 eV": 101.7, "He_GW and Hg_sv_GW at 900 eV": 112.1}, "error_in_%": {"He and Hg at 400 eV": 7.0, "He_GW and Hg_sv_GW at 900 eV": 17.9}}, {"distance_Å": 0.8, "all_electrons_eV": 59.82, "VASP_eV": {"He and Hg at 400 eV": 65.14, "He_GW and Hg_sv_GW at 900 eV": 68.49}, "error_in_%": {"He and Hg at 400 eV": 8.9, "He_GW and Hg_sv_GW at 900 eV": 14.5}}, {"distance_Å": 0.9, "all_electrons_eV": 38.73, "VASP_eV": {"He and Hg at 400 eV": 41.79, "He_GW and Hg_sv_GW at 900 eV": 42.6}, "error_in_%": {"He and Hg at 400 eV": 7.9, "He_GW and Hg_sv_GW at 900 eV": 10.0}}, {"distance_Å": 1.0, "all_electrons_eV": 25.61, "VASP_eV": {"He and Hg at 400 eV": 27.15, "He_GW and Hg_sv_GW at 900 eV": 27.08}, "error_in_%": {"He and Hg at 400 eV": 6.0, "He_GW and Hg_sv_GW at 900 eV": 5.8}}, {"distance_Å": 1.1, "all_electrons_eV": 17.23, "VASP_eV": {"He and Hg at 400 eV": 18.04, "He_GW and Hg_sv_GW at 900 eV": 17.71}, "error_in_%": {"He and Hg at 400 eV": 4.7, "He_GW and Hg_sv_GW at 900 eV": 2.7}}, {"distance_Å": 1.2, "all_electrons_eV": 11.81, "VASP_eV": {"He and Hg at 400 eV": 12.31, "He_GW and Hg_sv_GW at 900 eV": 11.95}, "error_in_%": {"He and Hg at 400 eV": 4.2, "He_GW and Hg_sv_GW at 900 eV": 1.2}}, {"distance_Å": 1.3, "all_electrons_eV": 8.236, "VASP_eV": {"He and Hg at 400 eV": 8.584, "He_GW and Hg_sv_GW at 900 eV": 8.293}, "error_in_%": {"He and Hg at 400 eV": 4.2, "He_GW and Hg_sv_GW at 900 eV": 0.7}}, {"distance_Å": 1.4, "all_electrons_eV": 5.84, "VASP_eV": {"He and Hg at 400 eV": 6.085, "He_GW and Hg_sv_GW at 900 eV": 5.884}, "error_in_%": {"He and Hg at 400 eV": 4.2, "He_GW and Hg_sv_GW at 900 eV": 0.7}}, {"distance_Å": 1.5, "all_electrons_eV": 4.201, "VASP_eV": {"He and Hg at 400 eV": 4.363, "He_GW and Hg_sv_GW at 900 eV": 4.235}, "error_in_%": {"He and Hg at 400 eV": 3.9, "He_GW and Hg_sv_GW at 900 eV": 0.8}}, {"distance_Å": 1.6, "all_electrons_eV": 3.055, "VASP_eV": {"He and Hg at 400 eV": 3.157, "He_GW and Hg_sv_GW at 900 eV": 3.077}, "error_in_%": {"He and Hg at 400 eV": 3.3, "He_GW and Hg_sv_GW at 900 eV": 0.7}}, {"distance_Å": 1.8, "all_electrons_eV": 1.651, "VASP_eV": {"He and Hg at 400 eV": 1.691, "He_GW and Hg_sv_GW at 900 eV": 1.657}}]}, "run_times": ["a free atom's levels in PySCF, in r²SCAN and then Hartree–Fock, to choose its frozen core, 2 runs (1 atoms): 2 to 8 s each on 16 vCPUs (AMD EPYC).", "all-electron runs of a free atom in PySCF: a search of its configurations in r²SCAN, and then LDA, PBE0, ωB97M-V, Hartree–Fock, MP2 and CCSD(T), 2 runs (1 atoms): 6 to 58 s each on 16 vCPUs (AMD EPYC).", "all-electron runs of the pair at each distance in PySCF: a search of its configurations in r²SCAN, and then LDA, PBE0, ωB97M-V, Hartree–Fock, MP2 and CCSD(T) (2 atoms): 1,858 s on 32 vCPUs (Intel Xeon).", "a search of the pair's configurations, in all-electron Hartree–Fock in PySCF (2 atoms): 349 s on 16 vCPUs (AMD EPYC).", "all-electron r²SCAN single points without spin in PySCF, of the pair and its atoms (2 atoms): 59 s on 16 vCPUs (AMD EPYC)."]}